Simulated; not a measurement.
{"formula": "SmScO3", "space_group": "Pnma", "property": "the elastic constants, and the bulk, shear and Young's moduli", "method": {"name": "small strains, starting from the crystal as relaxed in BEEF-vdW", "program": "VASP 6.6.1", "run_in": "BEEF-vdW", "as_run": ["VASP strained the relaxed crystal, in BEEF-vdW."], "in_general": "The cell is strained slightly along each independent direction, its atoms are relaxed, and the elastic constants are read from the stresses, in the ground state's own method and magnetic order. The moduli are Hill's means for a dense polycrystal at 0 K. They say how a perfect crystal gives at first, and nothing of when it yields or breaks. Our DFT code, VASP or ABINIT gives the forces and stresses, and our own scripts fit the constants to them. Outside our DFT code they also relax the atoms, and they correct VASP's stress for its cutoff.", "caveats": ["Our PAW files hold the 4f electrons of Sm in the core, as those of a trivalent ion, so its 4f moments and levels are left out unless a method treats that shell by name."]}, "notes": ["VASP strained the relaxed crystal, in BEEF-vdW."], "values": {"bulk_modulus_in_GPa": 157, "shear_modulus_in_GPa": 82, "Young's_modulus_in_GPa": 209}, "structure": {"cell": {"a": 5.822, "b": 8.053, "c": 5.564}, "sites": [["Sm", "4c", 0.0586, 0.25, 0.4831], ["Sc", "4a", 0, 0, 0], ["O", "4c", 0.4534, 0.25, 0.617], ["O", "8d", 0.1971, 0.5614, 0.6954]], "relaxed_in": "BEEF-vdW", "starting_structure": "a measured one from the Crystallography Open Database"}, "notes_on_the_results": {"notes": ["Elastic constants in GPa (atoms relaxed under strains of about 1%, x along a and y in the plane of a and b): C₁₁ = 285, C₁₂ = 107, C₁₃ = 113, C₂₂ = 226, C₂₃ = 101, C₃₃ = 271, C₄₄ = 81.8, C₅₅ = 77.0, C₆₆ = 98.9.", "A polycrystal, by Hill's mean: bulk modulus 157 GPa, shear modulus 81.7 GPa, Young's modulus 209 GPa, Poisson's ratio 0.28."]}, "run_times": {"this_calculation": ["The learned potential PET-OMat, finite-difference Hessian to precondition DFT's relaxation, 7 runs (20 atoms): 10 to 12 s each on 4 vCPUs (Intel Xeon), summing to 76 s.", "VASP, BEEF-vdW relaxation in a fixed cell for the elastic constants, 7 runs (20 atoms, 72 k-points): from 2.0 min (1 step) to 7.2 min (3 steps) on 32 vCPUs, summing to 31 min.", "Together these used 16 vCPU-hours."]}}